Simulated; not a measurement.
{"formula": "TlPuSn2I8", "space_group": "P2/m", "property": "Mössbauer parameters", "of": {"nucleus": "119Sn"}, "method": {"name": "r²SCAN", "program": "dft", "known_error": "In our tests its isomer shifts missed 27 measured ones by 0.12 mm/s on average, and its splittings were typically a quarter off, and too large for tin(II)."}, "notes": ["The parameters are for atoms at rest. Velocities are for the γ ray of 23.87 keV. They are calculated without the U, on the structure and in the magnetic order that r²SCAN+U gave. The splitting has the sign of eQVzz, for the excited level's tabulated quadrupole moment Q of −132 mb (Stone, IAEA, INDC(NDS)-0833, 2021).", "The hyperfine field rests on the calculated magnetic order, leaves out its orbital and dipolar parts, and isn't given as a value. At Sb in Pd₂MnSb it was 15% too large (Phys. Rev. C 13, OSTI 7362589).", "The isomer shift is against CaSnO₃ or SnO₂, from the density at the nucleus by a straight line that is fitted to the measured shifts of 27 sites. How well it ranks similar crystals hasn't been tested.", "Spin–orbit coupling is left out, which can move the gradients at and beside Tl, Pu, Sn and I. In our tests it moved some heavy elements' by next to nothing, and Bi's in Bi₂Se₃ by over half.", "The gradients are those of the magnetic state, whose order, uneven filling of the orbitals or slight distortion can give a site a gradient or an asymmetry that the structure's symmetry forbids.", "The remaining notes are on the crystal's structure and ground state.", "r²SCAN+U can choose the wrong magnetic order, or give one to a crystal that really has none."], "caution": "The crystal's structure or ground state is in some doubt; see the notes after the results.", "structure": {"cell": {"a": 7.364, "b": 9.44, "c": 7.797, "beta": 90.69}, "sites": [["Tl", "1a", 0, 0, 0], ["Pu", "1b", 0, 0.5, 0], ["Sn", "2l", 0.5, 0.2464, 0.5], ["I", "2m", 0.2667, 0, 0.6367], ["I", "2n", 0.2373, 0.5, 0.6687], ["I", "4o", 0.2568, 0.2714, 0.1583]], "relaxed_in": "r²SCAN+U (U = 1 eV on Pu)", "starting_structure": "a calculated one from the Alexandria database"}, "values": {"sites": {"Sn": {"isomer_shift_mm_per_s": 4.01, "quadrupole_splitting_mm_per_s": 0.26, "Vzz_1e21_V_per_m2": -3.03, "asymmetry": 0.47, "Vzz_axis": "along b", "contact_hyperfine_field_T": null}}}, "ground_state": {"method": "r²SCAN+U", "program": "dft", "energy_above_hull_meV_per_atom": 44, "magnetic_order": "ferromagnetic", "kind_of_order_is_decided_in_this_method": false}, "notes_on_the_results": {"notes": ["At Sn the calculation gives a contact hyperfine field of −5.5 T, counted as positive along the crystal's net spin moment.", "By Löwdin's projections, Sn's valence shell holds 1.96 s and 1.61 p electrons, of which the p orbital along the axis of Vzz holds 0.56 electrons, and the two across it 0.53 each on average. These counts move charge from anions to cations, so they compare only between sites with like neighbours, and to about 0.03 electron. In our tests an imbalance of under 0.2 electron followed the gradient poorly. In a few test crystals an s electron was worth about +3.6 mm/s of shift, and a p electron −0.4.", "The remaining notes are on the crystal's structure and ground state.", "The ground state's moments on plutonium are the spins alone, without the orbital moments that spin–orbit coupling brings. The real moments on plutonium, and their order, may be quite different, or they may vanish.", "The magnetic order is undecided, since the lowest states are too close to rank with confidence. The spins lie 7.4 Å or more apart and hardly couple, so they would be paramagnetic at all but the lowest temperatures.", "The gap depends on the order: in r²SCAN+U and on the same k-points, another state, with opposed spins and no net moment, has a gap that is 0.06 eV wider.", "The electrons with a U may settle in several states, and this is the lowest that a search found in this cell."]}, "run_times": {"this_property": ["r²SCAN single point, 3 runs (12 atoms, spin-polarised): from 68 s (3×3×3 k-mesh) to 2.0 min (72 k-points) on 16 vCPUs (Intel Xeon), summing to 4.5 min.", "r²SCAN single point with electric field gradients (12 atoms, 72 k-points, spin-polarised): 84 s on 16 vCPUs (Intel Xeon).", "Together these used 95 vCPU-minutes."]}}